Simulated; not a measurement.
{"formula": "TaNb2Mn", "space_group": "P4/mmm", "property": "plasma frequency and Fermi velocity", "method": {"name": "r²SCAN", "program": "The DFT code and BoltzTraP2 26.3.1", "known_error": "In our tests on 28 metals, its plasma frequencies missed the measured ones by 13% in the median and were mostly too high, most of all in the magnets Fe and FeSn, at 1.7 and 2.6 times the measured."}, "notes": ["BoltzTraP2 interpolated the bands from 924 irreducible k-points. The sums over the Fermi surface are at 300 K, without spin–orbit coupling. The plasma frequency is Drude's, unscreened. All electrons are taken to have one mean free path λ, which isn't calculated. Correlations that make electrons heavier are left out.", "These are the figures of the magnetic order that is given, and can change much with that order.", "The remaining notes are on the crystal's structure and ground state.", "r²SCAN can give a metal moments that are too large, or that the real one lacks, and can choose the wrong order."], "values": {"plasma_frequency_eV": 5.19, "rms_fermi_velocity_1e5_m_per_s": 3.91, "resistivity_times_mean_free_path_1e-16_ohm_m2": 8.02, "lowest_plasma_frequency_eV": 3.59, "highest_plasma_frequency_eV": 5.82, "resistivity_times_mean_free_path_along_best_axis_1e-16_ohm_m2": 6.44, "resistivity_times_mean_free_path_along_worst_axis_1e-16_ohm_m2": 15.8}, "structure": {"cell": {"a": 3.234, "c": 6.424}, "sites": [["Ta", "1a", 0, 0, 0], ["Nb", "2h", 0.5, 0.5, 0.259], ["Mn", "1b", 0, 0, 0.5]], "relaxed_in": "r²SCAN", "starting_structure": "a calculated one from the Alexandria database"}, "ground_state": {"method": "r²SCAN", "program": "dft", "energy_above_hull_meV_per_atom": 119, "magnetic_order": "antiferromagnetic"}, "notes_on_the_results": {"notes": ["The plasma frequency is 5.82 eV in the ab plane and 3.59 along c, with a root mean square of 5.19. On their own k-mesh, these sums have 1.13 states per eV and atom at the Fermi level.", "The resistivity times λ is 6.44 × 10⁻¹⁶ Ω m² in the ab plane and 15.8 along c, with a harmonic mean of 8.02."]}, "run_times": {"this_property": ["r²SCAN single point with band energies, 8 runs (8 atoms, 676 k-points, spin-polarised): from 25 s (bands at 162 k-points) to 47 s (bands at 462 k-points) on 16 vCPUs (Intel Xeon), summing to 4.2 min.", "BoltzTraP2, band interpolation and Boltzmann transport, 4 runs (8 atoms, 20 bands): from 7 s (72 irreducible k-points) to 19 s (924 irreducible k-points) on 4 vCPUs (AMD EPYC), summing to 48 s.", "Together these used 71 vCPU-minutes."]}}